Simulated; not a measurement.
{"formula": "Cs2NaGaF6", "space_group": "R-3m", "property": "spin–orbit splittings at the band edges", "method": {"name": "r²SCAN with spin–orbit coupling", "program": "dft", "known_error": "In our tests on 11 semiconductors with no atom heavier than tellurium, r²SCAN's split-off energies were typically 5% under the measured ones (in Carrier and Wei, arXiv:cond-mat/0403409), while its gaps are usually too narrow, and its spin splittings have had only one test against measurement (Sakano et al., arXiv:1205.3005)."}, "notes": ["The bands, and so the gap, were made self-consistent with spin–orbit coupling, with no atom moved.", "The crystal has an inversion, which with time reversal keeps every level twofold, so no band's spins are split.", "Coordinates of k are in the reciprocal axes of the conventional cell.", "The remaining notes are on the crystal's structure and ground state.", "The gap of a halide in r²SCAN is typically 25 to 35% too narrow, by our tests."], "values": {"r²SCAN_gap_without_the_coupling_eV": 7.3, "r²SCAN_gap_with_the_coupling_eV": 7.29, "valence_top_at": "near k = (0, 0.25, 1.5)", "conduction_bottom_at": "Γ", "valence_spin_splitting_meV": 0, "valence_spin_splitting_coefficient_α_eV_Å": 0, "conduction_spin_splitting_meV": 0, "conduction_spin_splitting_coefficient_α_eV_Å": 0}, "structure": {"cell": {"a": 6.227, "c": 30.17}, "sites": [["Cs", "6c", 0, 0, 0.1278], ["Cs", "6c", 0, 0, 0.2818], ["Na", "6c", 0, 0, 0.403], ["Ga", "3a", 0, 0, 0], ["Ga", "3b", 0, 0, 0.5], ["F", "18h", 0.1411, 0.8589, 0.4621], ["F", "18h", 0.1458, 0.8542, 0.036]], "relaxed_in": "r²SCAN", "starting_structure": "a calculated one from the Materials Project"}, "ground_state": {"method": "r²SCAN", "program": "dft", "energy_above_hull_meV_per_atom": 0, "magnetic_order": "none"}, "notes_on_the_results": {"notes": ["Without the coupling, neither edge is a threefold level that lies clear of the other bands, so no split-off energy is given."]}, "run_times": {"this_property": ["r²SCAN+SOC single point with band energies (20 atoms, 32 k-points, with a search for the band edges over many further k-points): 13 s on 16 vCPUs (AMD EPYC)."]}}